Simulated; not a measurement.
{"formula": "BaMn2F6", "space_group": "P-31m", "property": "infrared spectrum", "method": {"name": "r²SCAN+U (U = 1.7 eV on Mn), from the harmonic vibrations at Γ and the Born charges, with those charges from Berry phases, and with the electronic permittivity in HSE06", "program": "dft", "known_error": "In our tests of r²SCAN on 200 measured infrared and Raman lines of 41 crystals, half of the frequencies were within 1.6% and nine in ten within 7%, soft ones worst, but no intensity was compared with a measurement; none of those tests was on a magnet."}, "notes": ["In our tests HSE06's electronic permittivity was 5% below the measured one in MnO, and 7 to 25% below PBEsol+U's in four oxides.", "By symmetry, the optical modes are 2A1g + 4Eg, seen in Raman spectra alone; 3A2u + 4Eu, seen in infrared spectra alone; and A1u + 2A2g, seen in neither.", "Only a few kinds of bond are examined in naming a mode's motion, so it may also stretch others.", "The lines are at their harmonic, transverse frequencies. Stability away from Γ wasn't calculated. Intensities are areas, averaged over directions and for a mole of the formula as it's written. A relative one has the largest as 100, and is null where symmetry forbids the line. Brackets give the direction of the field that is absorbed. Only the main shares of the kinetic energy are given.", "The remaining notes are on the crystal's structure and ground state.", "In our tests on five chlorides and bromides, the gap in r²SCAN with a U was up to 1.5 eV too narrow. We have tested no fluoride, whose gap may be several eV too narrow.", "r²SCAN+U can choose the wrong magnetic order, or give one to a crystal that really has none."], "caution": "The crystal's structure or ground state is in some doubt; see the notes after the results.", "structure": {"cell": {"a": 5.602, "c": 5.535}, "sites": [["Ba", "1a", 0, 0, 0], ["Mn", "2d", "1/3", "2/3", 0.5], ["F", "6k", 0.3701, 0, 0.2901]], "relaxed_in": "r²SCAN+U (U = 1.7 eV on Mn)", "starting_structure": "a calculated one from the Alexandria database"}, "values": {"infrared_active_lines": 7, "strongest_line_cm-1": 309, "its_intensity_km_per_mol": 1080, "total_intensity_km_per_mol": 2077, "highest_polar_longitudinal_frequency_cm-1": 451, "lines": [{"frequency_cm-1": 58, "symmetry": "A2u (∥ c)", "relative_intensity": 6, "raman_active": false, "kinetic_energy": "F 67%, Ba 32%"}, {"frequency_cm-1": 101, "symmetry": "Eg", "relative_intensity": null, "raman_active": true, "kinetic_energy": "F 97%"}, {"frequency_cm-1": 102, "symmetry": "Eu (⊥ c)", "relative_intensity": 16, "raman_active": false, "kinetic_energy": "Ba 54%, F 36%"}, {"frequency_cm-1": 114, "symmetry": "A2g", "relative_intensity": null, "raman_active": false, "kinetic_energy": "Mn 83%, F 17%"}, {"frequency_cm-1": 154, "symmetry": "Eu (⊥ c)", "relative_intensity": 7, "raman_active": false, "kinetic_energy": "F 68%, Mn 25%"}, {"frequency_cm-1": 169, "symmetry": "A1g", "relative_intensity": null, "raman_active": true, "kinetic_energy": "F 100%"}, {"frequency_cm-1": 192, "symmetry": "A2u (∥ c)", "relative_intensity": 3, "raman_active": false, "kinetic_energy": "F 45%, Ba 30%, Mn 24%"}, {"frequency_cm-1": 232, "symmetry": "Eg", "relative_intensity": null, "raman_active": true, "kinetic_energy": "Mn 72%, F 28%"}, {"frequency_cm-1": 248, "symmetry": "Eg", "relative_intensity": null, "raman_active": true, "kinetic_energy": "F 95%", "motion": "stretches Mn–F"}, {"frequency_cm-1": 272, "symmetry": "Eu (⊥ c)", "relative_intensity": 10, "raman_active": false, "kinetic_energy": "F 98%", "motion": "stretches Mn–F"}, {"frequency_cm-1": 309, "symmetry": "Eu (⊥ c)", "relative_intensity": 100, "raman_active": false, "kinetic_energy": "F 66%, Mn 34%", "motion": "stretches Mn–F"}, {"frequency_cm-1": 321, "symmetry": "A2g", "relative_intensity": null, "raman_active": false, "kinetic_energy": "F 83%, Mn 17%", "motion": "stretches Mn–F"}, {"frequency_cm-1": 331, "symmetry": "A2u (∥ c)", "relative_intensity": 50, "raman_active": false, "kinetic_energy": "F 56%, Mn 44%", "motion": "stretches Mn–F"}, {"frequency_cm-1": 370, "symmetry": "Eg", "relative_intensity": null, "raman_active": true, "kinetic_energy": "F 81%, Mn 19%", "motion": "stretches Mn–F"}, {"frequency_cm-1": 388, "symmetry": "A1u", "relative_intensity": null, "raman_active": false, "kinetic_energy": "F 100%", "motion": "stretches Mn–F"}, {"frequency_cm-1": 412, "symmetry": "A1g", "relative_intensity": null, "raman_active": true, "kinetic_energy": "F 100%", "motion": "stretches Mn–F"}]}, "ground_state": {"method": "r²SCAN+U", "program": "dft", "energy_above_hull_meV_per_atom": 26, "magnetic_order": "ferromagnetic", "kind_of_order_is_decided_in_this_method": false}, "notes_on_the_results": {"notes": ["The Born charges, as means over directions and each element's atoms, are 2.62 for Ba, 2.23 for Mn and −1.18 for F. A line's dipole needn't follow from the mean Born charges, since their principal values run from −1.54 to −0.71 for F.", "The remaining notes are on the crystal's structure and ground state.", "The magnetic order is undecided, since the lowest states are too close to rank with confidence.", "The gap depends on the order: in r²SCAN+U and on the same k-points, another state, with opposed spins and no net moment, has a gap that is 0.25 eV wider."]}, "run_times": {"this_property": ["r²SCAN+U finite-difference Γ-point phonons with their ground state (9 atoms, 4×4×4 k-mesh, spin-polarised): 35 s on 16 vCPUs (Intel Xeon).", "r²SCAN+U single point with Berry-phase polarisation, 7 runs (9 atoms, 4×4×4 k-mesh, spin-polarised): 11 to 26 s each on 4 vCPUs (Intel Xeon), summing to 2.5 min.", "HSE06 single point (9 atoms, 3×3×3 k-mesh, spin-polarised): 12 s on 16 vCPUs (Intel Xeon).", "HSE06 DFPT permittivity and Born charges with their ground state (9 atoms, 3×3×3 k-mesh, further k-points of its own for the field's response, spin-polarised): 3.1 min on 16 vCPUs (Intel Xeon).", "Together these used 72 vCPU-minutes."]}}